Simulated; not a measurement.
{"formula": "PaSb2", "space_group": "P4/nmm", "property": "relaxed structure and formation energy", "method": {"name": "r²SCAN+rVV10", "program": "dft", "known_error": "On compounds of Pa to Cm in our tests, with or without rVV10, it missed over 50 measured formation enthalpies by 0.07 to 0.08 eV per atom and 147 volumes by 2.2% on average. Its competing phases and elements may have used any of our builds. Put on one zero, their energies agreed within 0.13 meV per atom in nine of ten, but about one magnetic run in fifty ended in another state."}, "notes": ["A learned potential took the relaxation's first steps, and DFT finished it. No distortion of lower symmetry was looked for, except any that an order of spins or orbitals brings, so the crystal may be unstable against one.", "The values with spin–orbit coupling rest on a further run, with no atom moved and the spins started along c. All the others leave it out. With Pa to Cm we haven't tested the coupling's effect on the formation energy against measurement, and it can differ much between functionals and between programs.", "The hull is built from a list of measured and predicted phases of these elements, in the same method. Most of those were relaxed by a learned potential and then loosely by DFT, which in a few left the potential's cell as it was.", "In our tests the cohesive energies of Th to Cm missed by up to 1 eV per atom.", "The states at the Fermi level are averaged over about 0.1 eV.", "A label such as Sb1 counts that element's sites, in the structure's order.", "Few compounds of Pa have been made, so a missing competing phase is likelier than usual.", "A partly filled 5f shell has several states in r²SCAN, and a calculation can end in one that is up to 0.1 eV per atom above the lowest, with another gap and another ranking of the magnetic orders. In our tests, r²SCAN's volumes for metals with moments on uranium, plutonium or americium ran from 6% too small to 15% too large.", "Protactinium has no stable isotope, so this crystal is radioactive.", "DFT can miss strong correlation in the 5f bands of protactinium, so the real states at the Fermi level may be quite different."], "caution": "Some of these results are doubtful; see the notes after them.", "structure": {"origin_choice": 2, "cell": {"a": 4.309, "c": 8.733}, "sites": [["Pa", "2c", 0.25, 0.25, 0.2754], ["Sb", "2a", 0.75, 0.25, 0], ["Sb", "2c", 0.25, 0.25, 0.6371]], "relaxed_in": "r²SCAN+rVV10", "before_relaxation": {"source": "a calculated one from the Materials Project", "space_group": "P4/nmm", "origin_choice": 2, "cell": {"a": 4.333, "c": 8.765}, "sites": [["Pa", "2c", 0.25, 0.25, 0.2747], ["Sb", "2a", 0.75, 0.25, 0], ["Sb", "2c", 0.25, 0.25, 0.6371]]}}, "values": {"formation_energy_eV_per_atom": -0.632, "energy_above_hull_meV_per_atom": 0, "cohesive_energy_eV_per_atom": 4.78, "band_gap_eV": 0.0, "states_at_fermi_level_per_eV_per_atom": 0.78, "unenhanced_sommerfeld_coefficient_mJ_per_K2_per_mol_of_atoms": 1.84, "density_g_per_cm3": 9.72, "volume_Å3_per_atom": 27.03, "magnetic_order": "antiferromagnetic", "kind_of_order_is_decided_in_this_method": false, "net_moment_μB_per_formula_unit": 0.0, "formation_energy_with_spin_orbit_eV_per_atom": -0.665, "band_gap_with_spin_orbit_eV": 0.0, "states_at_fermi_level_with_spin_orbit_per_eV_per_atom": 1.02, "dimensions_of_bonding": 3, "is_polar": false, "nearest_neighbours_Å": {"Sb–Sb": 3.05, "Pa–Sb": 3.14}, "neighbours": {"Pa": "9 Sb (4 at 3.14, 1 at 3.16 and 4 at 3.23 Å)", "Sb1": "4 Sb at 3.05 Å and 4 Pa at 3.23 Å", "Sb2": "5 Pa (4 at 3.14 and 1 at 3.16 Å) [square pyramid]"}, "lowest_mixture_of_other_formulas": [{"formula": "Pa3Sb4", "space_group": "I-43d", "share_of_atoms": 0.778, "formation_energy_eV_per_atom": -0.649, "structure_is_from": "the Materials Project"}, {"formula": "Sb", "share_of_atoms": 0.222}], "energy_above_that_mixture_meV_per_atom": -127}, "notes_on_the_results": {"notes": ["The formation energy is relative to tetragonal Pa and rhombohedral Sb.", "Learned potentials relaxed some other structures of this formula and put them higher, and DFT didn't calculate them. The nearest is in space group Pnnm, and is estimated to lie about 145 meV per atom higher.", "The relaxed crystal is itself among the listed phases, one from the Materials Project, and the Materials Project or the COD lists a sample in its space group.", "The moments on protactinium are the spins alone, without the orbital moment, which opposes the spin and is usually as large or larger. The real moments on protactinium, and their order, may be quite different, and in many such metals they vanish.", "The magnetic order is undecided, since the lowest states are too close to rank with confidence. Only some starts reach its moments, and DFT often gives such a metal moments that the real one lacks, so this one's may not be real.", "Spin–orbit coupling's change in the states at the Fermi level is so large that it may come from a sharp peak in the density of states, and is then unreliable.", "The moments vanish in a run with spin–orbit coupling, so the magnetic order that is given may exist only without it."]}, "run_times": {"relaxation_and_ground_state": ["r²SCAN+rVV10 single point, 10 runs: from 7 s (6 atoms, 192 k-points, light settings) to 2.0 min (12 atoms, 98 k-points, spin-polarised, light settings) on 4 vCPUs (AMD EPYC), summing to 7.3 min.", "r²SCAN+rVV10 single point, 3 runs (12 atoms, spin-polarised): from 38 s to 49 s (both of those: 96 k-points, light settings) on 16 vCPUs (AMD EPYC), summing to 2.2 min.", "r²SCAN+rVV10 relaxation (6 atoms, 216 k-points, 6 steps): 38 s on 4 vCPUs (AMD EPYC).", "r²SCAN+rVV10 relaxation (6 atoms, 512 k-points, 4 steps): 23 s on 16 vCPUs (AMD EPYC).", "r²SCAN+rVV10 single point with band energies (12 atoms, 256 k-points, bands at 100 k-points, spin-polarised): 65 s on 16 vCPUs (AMD EPYC).", "r²SCAN+rVV10 single point with density of states, 2 runs (12 atoms, 98 k-points, 784-point k-mesh for the density of states, spin-polarised): 36 to 38 s each on 16 vCPUs (AMD EPYC).", "r²SCAN+rVV10+SOC single point with density of states (12 atoms, 98 k-points, 784-point k-mesh for the density of states): 8.1 min on 16 vCPUs (AMD EPYC).", "r²SCAN+rVV10+SOC single point with density of states (12 atoms, 98 k-points, 784-point k-mesh for the density of states): 62 s on one H100 GPU.", "r²SCAN+rVV10+SOC single point with density of states (12 atoms, 98 k-points, 784-point k-mesh for the density of states): 59 s on 16 vCPUs (AMD EPYC).", "Together these used 4.3 vCPU-hours and 62 s of an H100."]}}